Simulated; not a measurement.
{"formula": "Ba2Ga2SiO7", "space_group": "P2_1", "property": "band gap under pressure", "method": {"name": "r²SCAN, from cells of slightly less and more volume with the shape and atoms relaxed, at 0 K", "program": "dft", "known_error": "In our tests of r²SCAN on nine mostly stiff crystals without moments, the gap's dE/d ln V was on average 1.0 eV from the measured one and its dE/dP 7 meV per GPa, though a soft crystal's error per GPa can be many times that."}, "notes": ["The remaining notes are on the crystal's structure and ground state.", "The gap in r²SCAN is typically 20 to 30% too narrow, by our tests."], "values": {"gap_slope_with_pressure_meV_per_GPa": 39.6, "gap_slope_with_log_volume_eV": -3.77, "least_direct_gap_slope_with_log_volume_eV": -3.26, "hydrostatic_bulk_modulus_GPa": 95.0}, "structure": {"cell": {"a": 5.602, "b": 8.142, "c": 8.146, "beta": 89.99}, "sites": [["Ba", "2a", 0.0022, 0, 0.0919], ["Ba", "2a", 0.0144, 0.6757, 0.4176], ["Ga", "2a", 0.4751, 0.4773, 0.6082], ["Ga", "2a", 0.4994, 0.3354, 0.2456], ["Si", "2a", 0.4616, 0.1953, 0.8902], ["O", "2a", 0.2064, 0.9796, 0.3869], ["O", "2a", 0.2531, 0.6953, 0.1038], ["O", "2a", 0.3129, 0.6654, 0.6808], ["O", "2a", 0.318, 0.4144, 0.4157], ["O", "2a", 0.3307, 0.2518, 0.0647], ["O", "2a", 0.3386, 0.0158, 0.8441], ["O", "2a", 0.3494, 0.3217, 0.7543]], "relaxed_in": "r²SCAN", "starting_structure": "a guess, made by putting other elements into another crystal's structure, and relaxing or resizing it with learned potentials"}, "ground_state": {"method": "r²SCAN", "program": "dft", "energy_above_hull_meV_per_atom": 0, "band_gap_eV": 3.99, "magnetic_order": "none"}, "notes_on_the_results": {"notes": ["With 2% less and more volume (steps of 0.02 in ln V), and the shape and atoms relaxed, the pressure changes by +1.98 and −1.82 GPa, which is a bulk modulus of 95.0 GPa. Each 1% of volume changes a by 0.41%, b by 0.29% and c by 0.30%, and the angles too.", "The r²SCAN gap changes by +73 meV when squeezed and by −78 meV when stretched, so dE/d ln V is −3.77 eV and dE/dP is 39.6 meV per GPa.", "The least direct gap changes by +63 meV when squeezed and by −67 meV when stretched, so its dE/d ln V is −3.26 eV and its dE/dP is 34.3 meV per GPa."]}, "run_times": {"this_property": ["r²SCAN relaxation in a fixed cell, 7 runs (24 atoms, 112 k-points): from 34 s (3 steps) to 57 s (5 steps) on 16 vCPUs (AMD EPYC), summing to 4.9 min.", "r²SCAN single point with band energies, 3 runs (24 atoms, 24 k-points, bands at 57 k-points): 12 to 22 s each on 16 vCPUs (AMD EPYC), summing to 52 s.", "Together these used 93 vCPU-minutes."]}}